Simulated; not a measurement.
{"subject": "Diffusion of one Pt adatom on monolayer 1T-SnS₂", "series": ["Adatoms on monolayer 1T-SnS₂, in which the adatom changes", "Pt adatoms on free-standing monolayers, in which the monolayer changes"], "substrate": "The cell has Sn₁₆S₃₂ and one adatom, in 14.62 × 14.62 Å at 60°, and is 18.4 Å high. The sheet is free-standing, with no atom held, and its unstrained r²SCAN+rVV10 lattice constant is 3.655 Å. The clean slab was relaxed in each semilocal method, also from one random shake, which found nothing lower by over 0.02 eV.", "method": {"r²SCAN+rVV10": "Plane-wave PAW in the DFT code, with a cutoff of 570 eV (the middle of a smooth one), 2 × 2 k-points centred on Γ, Gaussian smearing of 0.01 eV extrapolated to zero, and a dipole correction. Spin is collinear, with a free moment. Each site and saddle is converged to 0.03 eV/Å on DFT's own forces, and each saddle's DFT curvature along its path is negative or nearly zero, unless a doubt says otherwise. Forces had an SCF tolerance of 1e-6 eV an atom, which is looser than the default. Each energy had the default, and the program's search for lower electronic states.", "rev-vdW-DF2": "Converged in the same way at its own lattice constant (+0.8%), with a cutoff of 420 eV. Its points began at r²SCAN+rVV10's, and it had no search of its own for other sites or paths.", "PBEsol": "Converged in the same way at its own lattice constant (-0.3%), with a cutoff of 420 eV. Its points began at r²SCAN+rVV10's, and it had no search of its own for other sites or paths.", "HSE06+D3(BJ)": "Single points on r²SCAN+rVV10's structures, at 420 eV, with the search for lower electronic states. D3 has its published weights, under which its coefficients can jump along a path, so the barriers are HSE06's without it. Only each route's highest saddle was repeated.", "search": "The learned potential PET-MAD-S v1.6.0, corrected to this case's 24 r²SCAN+rVV10 points, proposed the structures. From 8 unlike places it found 3 sites and traced 2 paths between sites. Exchange with the surface's atoms isn't covered. Every energy here is DFT's, but which sites a saddle joins, and the stability of each point in other directions, rest on that corrected potential.", "left_out": "The energies have no zero-point or thermal part, and no spin–orbit coupling. The cell is neutral, and the surface has no defects but those named."}, "known_errors": ["Against 87 measured barriers on flat faces, mostly of metals, r²SCAN+rVV10's median error is 26% (0.08 eV), more often too high than too low, which misses our mark of 20%. Between cases that share an adatom or a substrate and differ by over 0.1 eV, it has the right order in 169 of 186 pairs, with a mean error of 47% of the mean difference. The measurements have errors too, and those of different laboratories sometimes differ severalfold. Only 9 of them aren't on metals (Ge(001), Si(001), TiO2(110), graphene), and there the median error is 31% (0.09 eV), or 26% in PBEsol.", "Against 26 measured adsorption energies of metal atoms, nearly all on metals, r²SCAN+rVV10's median error is 26% (0.53 eV; always guessing the measured median gives 15%), and it binds too strongly in 21. That misses our mark of 10%.", "A harder search from other starts, begun on another potential, was made for 10 random cases of this sort. It changed 1 of 8 barriers by over 0.03 eV (+0.03 eV), and 1 more had a value in only one of the searches. Rearranged structures are only met by chance, and it met one over 0.1 eV below the usual search's lowest in none of those cases. In one its lowest site was 0.4 eV (15%) higher.", "In 5 random cases on sheets, a wider cell changed barriers by a mean of 0.01 eV (2% of their mean size) and at most 0.02 eV, and adsorption energies by a mean of 0.03 eV (1% of their mean size) and at most 0.08 eV. In 1 case the larger cell gave no barrier."], "meanings": "An adsorption energy is from the clean slab and the free atom, and is negative where the atom binds. A barrier for hopping is the highest saddle on the lowest route that was found from the adatom's lowest site to a copy of it, less that site's energy. A structure counts as rearranged, and not as a site, if an atom of the slab has left its place, or if the adatom lies over 2 Å below where it would touch the slab from above (by covalent radii).", "energies_eV": {"barrier for hopping, in the easiest direction": {"r²SCAN+rVV10": 1.836, "rev-vdW-DF2": 1.677, "PBEsol": 1.705, "HSE06": 1.811}, "adsorption energy": {"r²SCAN+rVV10": -4.972, "rev-vdW-DF2": -5.057, "PBEsol": -5.592, "HSE06+D3(BJ)": -4.721}}, "agreement_between_methods": ["The barrier for hopping spans 0.159 eV among these 4 methods, or 9% of their mean size.", "The adsorption energy spans 0.871 eV among these 4 methods, or 17% of their mean size.", "They agree on the sign of each energy that more than one of them gives."], "rates_per_second": {"about": "At 25, 100, 250 and 400 °C, for crossing one copy of that saddle from the site that its barrier counts from, by transition-state theory with no tunnelling or recrossing. Every method takes r²SCAN+rVV10's prefactors, which treat the adatom alone, on a held slab, as a quantum harmonic oscillator. The prefactors haven't been checked against measurements, and an error of 0.1 eV in a barrier changes a rate 49-fold at 25 °C and 5.6-fold at 400 °C.", "hopping, in the easiest direction": {"prefactor": "6.2e12, 6.1e12, 6.1e12, 6.1e12 (from vibrations of 3.3, 3.4 and 4.6 THz at the site, and 2.7 and 3.2 THz across the saddle)", "r²SCAN+rVV10": "5.7e-19, 9.8e-13, 1.2e-5, 1.1e-1", "rev-vdW-DF2": "2.8e-16, 1.4e-10, 4.2e-4, 1.7e0", "PBEsol": "9.4e-17, 5.7e-11, 2.3e-4, 1.0e0", "HSE06": "1.5e-18, 2.1e-12, 2.2e-5, 1.7e-1", "fastest_over_slowest": "4.9e2, 1.4e2, 34, 16"}}, "routes_in_r²SCAN+rVV10": {"barrier for hopping, in the easiest direction": "Routes of this height span the whole plane. On the corrected potential one of them has 2 moves, of 2.4 and 2.4 Å, and advances by (-3.7, 0.0) Å."}, "sites_and_saddles_in_r²SCAN+rVV10": {"lowest site": {"nearest_neighbours_A": "3 S at 2.30, 1 Sn at 2.48", "height_over_the_clean_slab's_outermost_atom_A": 0.09, "most_displaced_atom_of_the_slab": "Sn, by 0.93 Å, with its neighbours 3 S at 2.40, 1 Pt at 2.48 Å", "adatom's_Bader_charge_e": -0.08, "adatom's_Hirshfeld_moment_muB": 0.0, "highest_filled_and_lowest_empty_level_at_the_sampled_k_points_from_the_vacuum_eV": {"r²SCAN+rVV10": [-6.02, -5.13], "HSE06+D3(BJ)": [-6.27, -4.91]}, "atoms_around_the_adatom_A": "Pt 0.00 0.00 0.00; S -1.99 1.16 0.00; S 0.01 -2.30 0.00; S 2.00 1.15 0.00; Sn 0.01 0.00 -2.48; S -1.98 -1.15 -3.19; S 0.01 2.29 -3.20; S 1.99 -1.15 -3.20; Sn -1.81 -3.21 -1.50; Sn -3.69 0.03 -1.51; Sn 1.88 3.18 -1.50; Sn -1.87 3.18 -1.51; Sn 3.70 0.03 -1.51; Sn 1.83 -3.21 -1.51; S -3.62 -2.09 -0.07; S 0.01 4.19 -0.07; S 3.64 -2.10 -0.07"}, "saddle of the hop": {"energy_over_the_lowest_site_eV": 1.836, "place": "0.4 Å from the site above a chalcogen of the lower plane", "nearest_neighbours_A": "2 S at 2.30, 1 S at 2.46, 1 Sn at 2.95", "height_over_the_clean_slab's_outermost_atom_A": 1.0, "most_displaced_atom_of_the_slab": "S, by 0.24 Å", "adatom's_Bader_charge_e": 0.05, "adatom's_Hirshfeld_moment_muB": 0.0, "highest_filled_and_lowest_empty_level_at_the_sampled_k_points_from_the_vacuum_eV": {"r²SCAN+rVV10": [-5.76, -5.31], "HSE06+D3(BJ)": [-6.01, -5.14]}, "adatom's_rough_share_of_the_motion_along_the_path": 0.56, "atoms_around_the_adatom_A": "Pt 0.00 0.00 0.00; S 1.49 -1.42 -1.02; S -0.48 2.00 -1.02; S -1.94 -1.12 -1.00; Sn 1.47 0.85 -2.42; Sn -2.19 0.91 -2.60; Sn -0.31 -2.36 -2.60; S 3.27 1.89 -0.97; S -0.27 -0.16 -3.97"}, "other site 1": {"energy_over_the_lowest_site_eV": 1.519, "place": "the site above a chalcogen of the lower plane", "nearest_neighbours_A": "3 S at 2.32", "height_over_the_clean_slab's_outermost_atom_A": 1.18, "most_displaced_atom_of_the_slab": "Sn, by 0.21 Å", "adatom's_Bader_charge_e": 0.16, "adatom's_Hirshfeld_moment_muB": 0.0, "highest_filled_and_lowest_empty_level_at_the_sampled_k_points_from_the_vacuum_eV": {"r²SCAN+rVV10": [-5.75, -5.25]}, "atoms_around_the_adatom_A": "Pt 0.00 0.00 0.00; S 1.70 -0.98 -1.24; S -1.70 -0.98 -1.24; S 0.00 1.97 -1.24; Sn 0.00 -2.14 -2.85; Sn -1.85 1.07 -2.85; Sn 1.85 1.07 -2.85"}}, "clean_surface": {"band_edges_on_a_Γ_centred_3x3_mesh_from_the_vacuum_eV": {"r²SCAN+rVV10": [-7.12, -5.16], "HSE06+D3(BJ)": [-7.41, -4.94]}, "the_same_at_the_k_points_of_the_adatom's_runs,_which_can_miss_the_edges": {"r²SCAN+rVV10": [-7.12, -5.16], "HSE06+D3(BJ)": [-7.41, -4.94]}}, "free_atom": {"moment_muB": {"r²SCAN+rVV10": 2.0, "rev-vdW-DF2": 2.0, "PBEsol": 2.0, "HSE06+D3(BJ)": 2.0}, "has_fractional_occupations_in": ["rev-vdW-DF2", "PBEsol"]}, "run_times": ["r²SCAN+rVV10 scan of a sheet's lattice constant in the DFT code (3 atoms): 14 s on 8 vCPUs (AMD EPYC).", "r²SCAN+rVV10 relaxation of a clean slab (48 atoms): 58 s on 16 vCPUs (AMD EPYC).", "search for sites and paths on the learned potential PET-MAD-S v1.6.0 (49 atoms): 126 s on 8 vCPUs (AMD EPYC).", "r²SCAN+rVV10 single points that steer the search in the DFT code, 4 runs (49 atoms): 15 to 25 s each on one H100.", "search for sites and paths on the learned potential PET-MAD-S v1.6.0, corrected to the DFT points so far, 3 runs (49 atoms): 185 to 703 s each on 8 vCPUs (AMD EPYC, Intel Xeon).", "r²SCAN+rVV10 points that settle a minimum, and its search for lower states, in the DFT code, 2 runs (49 atoms): 51 to 81 s each on one H100.", "r²SCAN+rVV10 points that settle a saddle, and its search for lower states, in the DFT code (49 atoms): 47 s on one H100.", "r²SCAN+rVV10 single point of a clean slab, with the search for lower states, in the DFT code (48 atoms): 65 s on 16 vCPUs (AMD EPYC).", "r²SCAN+rVV10 states of a free atom in the DFT code (1 atoms): 323 s on 8 vCPUs (AMD EPYC).", "r²SCAN+rVV10 single point of a clean slab, for its band edges, in the DFT code (48 atoms): 8 s on one H200.", "r²SCAN+rVV10 single points for the adatom's vibrations in the DFT code, 2 runs (49 atoms): 23 to 27 s each on one H100.", "rev-vdW-DF2 scan of a sheet's lattice constant in the DFT code (3 atoms): 21 s on 8 vCPUs (AMD EPYC).", "rev-vdW-DF2 relaxation of a clean slab, 2 runs (48 atoms): 14 to 67 s each on 16 vCPUs (AMD EPYC).", "rev-vdW-DF2 single point of a clean slab, with the search for lower states, in the DFT code (48 atoms): 38 s on 16 vCPUs (AMD EPYC).", "rev-vdW-DF2 states of a free atom in the DFT code (1 atoms): 41 s on 8 vCPUs (AMD EPYC).", "rev-vdW-DF2 points that settle a minimum, and its search for lower states, in the DFT code (49 atoms): 41 s on one H100.", "rev-vdW-DF2 points that settle a saddle, and its search for lower states, in the DFT code (49 atoms): 48 s on one H100.", "PBEsol scan of a sheet's lattice constant in the DFT code (3 atoms): 15 s on 8 vCPUs (AMD EPYC).", "PBEsol relaxation of a clean slab, 2 runs (48 atoms): 8 to 37 s each on 16 vCPUs (AMD EPYC).", "PBEsol single point of a clean slab, with the search for lower states, in the DFT code (48 atoms): 32 s on 16 vCPUs (AMD EPYC).", "PBEsol states of a free atom in the DFT code (1 atoms): 16 s on 8 vCPUs (AMD EPYC).", "PBEsol points that settle a minimum, and its search for lower states, in the DFT code (49 atoms): 35 s on one H100.", "PBEsol points that settle a saddle, and its search for lower states, in the DFT code (49 atoms): 42 s on one H100.", "HSE06+D3(BJ) single point of a clean slab, with the search for lower states, in the DFT code (48 atoms): 22 s on one H200.", "HSE06+D3(BJ) states of a free atom in the DFT code (1 atoms): 63 s on 8 vCPUs (AMD EPYC).", "HSE06+D3(BJ) single point of a clean slab, for its band edges, in the DFT code (48 atoms): 8 s on one H200.", "HSE06+D3(BJ) single points, with the search for lower states, in the DFT code (49 atoms): 42 s on one H100."]}